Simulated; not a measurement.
{"formula": "Pa2AmO6", "space_group": "P-3m1", "property": "magnetic ordering temperature, exchange couplings and magnons", "method": {"name": "r²SCAN linear response, with a classical Monte Carlo", "program": "The DFT code and UppASD 6.0.2", "known_error": "Our tests had too few crystals with such spins to give its error, but a weak ferromagnet's temperature can be over ten times too high."}, "notes": ["These values belong to the calculated collinear order, which may well not be the real one, and another order would have others.", "The spins are turned slightly, with all the electrons free to relax, and the energy is mapped on E = −Σ J e·e over pairs of unit vectors, so a positive J favours parallel spins.", "The response is on a k-mesh of 405 points, with 192 empty bands and a smearing of 0.1 eV.", "The Curie–Weiss temperature is much rougher than an ordering temperature, and can have the wrong sign where couplings compete.", "The remaining notes are on the crystal's structure and ground state.", "Nearly all the compounds of Am from which the hull is built are copies of like elements' compounds, so a missing competing phase is likelier than usual.", "Few compounds of Pa have been made, so a missing competing phase is likelier than usual.", "A partly filled 5f shell has several states in r²SCAN, and a calculation can end in one that is up to 0.1 eV per atom above the lowest, with another gap and another ranking of the magnetic orders. In our tests against measurement, r²SCAN bound trivalent americium too weakly, by about 0.8 eV for each Am atom, and tetravalent by 0.4. So it can make americium divalent where it really isn't.", "The ground state's moments on americium are the spins alone, without the orbital moments that spin–orbit coupling brings. In trivalent americium, the usual kind, the orbital moment cancels the spin, so americium may really have no moment.", "r²SCAN can give a metal moments that are too large, or that the real one lacks, and can choose the wrong order."], "caution": "Some of these results are doubtful; see the notes after them.", "values": {"neel_temperature_K": null}, "structure": {"cell": {"a": 3.897, "c": 9.343}, "sites": [["Pa", "2d", "1/3", "2/3", 0.3316], ["Am", "1a", 0, 0, 0], ["O", "2c", 0, 0, 0.2693], ["O", "2d", "1/3", "2/3", 0.1028], ["O", "2d", "1/3", "2/3", 0.5823]], "relaxed_in": "r²SCAN", "starting_structure": "a guess, made by putting other elements into another crystal's structure, with its cell estimated from like compounds, by learned potentials and a fit to DFT's volumes"}, "ground_state": {"method": "r²SCAN", "program": "dft", "energy_above_hull_meV_per_atom": 6, "magnetic_order": "antiferromagnetic"}, "notes_on_the_results": {"notes": ["Because of the f moments of Am, none of the figures below is given as a value.", "An oxide or a halide without a gap is often a false metal, whose couplings can be far from the real crystal's.", "In this calculation it is a metal. Its spins are Am 7.68 μB, with what they induce around them. The moment on Pa (0.17 μB) counts as induced, and not as a spin. Spin–orbit coupling is left out, and the functional describes the f moments of Am badly, so what follows may be far from the truth.", "The chief couplings in meV, each with the first atom's number of such neighbours and how their spins lie: Am–Am −1.52 (4 at 3.90 Å, opposed), −0.21 (2 at 3.90 Å, parallel), +0.30 (4 at 6.75 Å, opposed), −0.13 (2 at 6.75 Å, parallel), +1.23 (2 at 7.79 Å, parallel), +0.13 (4 at 7.79 Å, parallel), +0.65 (4 at 10.12 Å, parallel), +0.19 (8 at 10.12 Å, half opposed), +0.24 (4 at 10.31 Å, opposed), +0.08 (4 at 10.31 Å, parallel), 0.00 (4 at 10.31 Å, opposed), +0.03 to +0.51 (12 at 11.53 Å, 33% opposed). They are chosen by strength, number and nearness, and the strongest left out is Am–Am +0.50 (2 at 11.69 Å, parallel), 0.00 (4 at 11.69 Å, opposed).", "All of one atom's couplings add up to: Am +8.59 meV. In such a sum each counts as positive where it favours this order. The model fades them out between 7 and 14 Å, and each sum is of the faded ones, though the chief couplings are given whole. Pairs that the crystal's symmetry relates have different couplings in this order, which no Heisenberg model on a rigid lattice would give. The couplings are therefore averaged for all but the magnons, and then add up to: Am +5.44 meV. In the model, parallel spins lie 2.0 meV per spin above this order, with the structure held.", "This order isn't quite stable in the model, but cooling it in UppASD finds nothing that is lower by a thousandth of its energy.", "In a classical Monte Carlo (UppASD) it orders at 13 K, against 21 K in mean field. Couplings that oppose this order cancel 46% of those that favour it. The Monte Carlo's figure is sensitive to errors in that share. The Curie–Weiss temperature is +5.6 K.", "Magnons, by UppASD's linear spin-wave theory without anisotropy: their band is 3.0 meV wide, and long waves travel at 0.96 km/s in the fastest direction and 0.59 in the slowest. But the long waves depend too much on distant couplings for that to be given as a value. The higher magnons would be broadened by the electrons' spin flips.", "The remaining notes are on the crystal's structure and ground state.", "r²SCAN puts the filled 5f levels of protactinium and americium too high and the empty ones too low, which can close a gap. Such salts are usually insulators, so the real crystal may well have a gap.", "Spin–orbit coupling takes the ground state's density of states at the Fermi level from 0.50 to 0.82 per eV per atom. So large a change may come from a sharp peak, and is then unreliable."]}, "run_times": {"this_property": ["r²SCAN single point (18 atoms, 60 k-points, spin-polarised, light settings): 2.0 min on 4 vCPUs (Intel Xeon).", "r²SCAN single point with exchange couplings (18 atoms, 405 k-points, spin-polarised): 54 min on 32 vCPUs (Intel Xeon).", "UppASD, classical Heisenberg Monte Carlo temperature scan with the model's ground state and spin waves (2 spins and 104 couplings per cell, supercells of some thousands of spins): 18 s on 16 vCPUs (Intel Xeon).", "Together these used 29 vCPU-hours."]}}